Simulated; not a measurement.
{"formula": "Cu2Al2TeSe3", "space_group": "C2", "property": "point defect", "of": {"defect": "Te vacancy"}, "method": {"name": "HSE06 supercell at one k-point, with the atoms held where r²SCAN left them after a search in PBEsol, and corrected for its size", "program": "VASP 6.6.1, with our DFT code for the band gap and the permittivities, and pydefect 0.10.1 for the correction", "known_error": "Seven anion vacancies' levels were 0.5 eV from measured ones on average."}, "notes": ["Charges from +2 to −2 were calculated, in a supercell of 48 atoms whose images lie 10.7 Å apart. There, at one mean-value k-point, away from Γ, VASP relaxed 13 defect structures with PBEsol, and then, with r²SCAN, the best at each charge that the defect held. A relaxation stops, often at its first step in the second functional, once it is predicted to gain under 4 meV more in the first or 8 meV in the second, and that gain is counted. One that runs out of steps may have up to 50 meV left. The size correction (after Kumagai and Oba) uses a static permittivity of 9.1 to 9.6 by axis.", "Only the nearest neighbours are listed, so longer bonds may be left out.", "The remaining notes are on the crystal's structure and ground state.", "r²SCAN puts Cu's and Ag's filled d levels too high, so such a compound's gap is typically 0.6 to 1.1 eV too narrow, and can close."], "values": {"host_band_gap_eV": 2.09, "stable_charges": [2, 0, -1, -2], "transition_levels": [{"charges": "+2/0", "above_valence_band_eV": 0.49, "below_conduction_band_eV": 1.6}, {"charges": "0/-1", "above_valence_band_eV": 1.51, "below_conduction_band_eV": 0.58}, {"charges": "-1/-2", "above_valence_band_eV": 1.77, "below_conduction_band_eV": 0.32}]}, "structure": {"cell": {"a": 12.59, "b": 5.707, "c": 5.71, "beta": 116.33}, "sites": [["Cu", "4c", 0.1308, 0, 0.8678], ["Al", "4c", 0.1294, 0.5241, 0.3908], ["Te", "2a", 0, 0.2559, 0], ["Se", "2b", 0, 0.7636, 0.5], ["Se", "4c", 0.25, 0.2647, 0.746]], "relaxed_in": "r²SCAN", "starting_structure": "a calculated one from the Open Quantum Materials Database"}, "ground_state": {"method": "r²SCAN", "program": "our DFT code", "energy_above_hull_meV_per_atom": 16, "magnetic_order": "none"}, "notes_on_the_results": {"notes": ["VASP then ran HSE06 on five of the defect's structures and on the perfect cell, with the atoms held. Those are the states that were stable in r²SCAN or might become so, and the hybrid hasn't tested any other charge. The valence-band top is the perfect cell's highest level, moved by r²SCAN's step from its k-point to the true top, and the gap of 2.1 eV is HSE06's by our DFT code. These values leave out spin–orbit coupling, which narrows the ground state's gap by 0.04 eV.", "As the Fermi level rises through the gap, the defect's charge goes from +2 to 0, then −1, then −2. (+2/0) lies 0.49 eV above the valence-band top and 1.60 eV below the conduction-band bottom. It takes more than one electron at once (negative U), and there the charge +1 lies 0.58 eV higher. (0/−1) lies 1.51 eV above the valence-band top and 0.58 eV below the conduction-band bottom. (−1/−2) lies 1.77 eV above the valence-band top and 0.32 eV below the conduction-band bottom.", "Counting from the valence-band top, the study from r²SCAN's energies, in the same gap, has (+2/0) at 0.65 eV; (0/−1) at 1.27 eV; (−1/−2) at 1.88 eV.", "At a charge of +2, one Al atom nearby moves 1.1 Å away from the site, and then has 3 Se at 2.36 to 2.40 Å and 1 Cu at 2.75 Å, while one other Al atom moves 1.1 Å away from the site. At a charge of 0, its 2 nearest Cu (at first 2.55 Å away) move about 0.45 Å outwards, and its 2 nearest Al (at first 2.60 Å away) move about 0.55 Å inwards. At a charge of −1, with one unpaired electron and 65% of the atoms' spin on two Cu, two Al and one Se, one Cu atom nearby moves 1.6 Å towards the site, and then has 1 Cu at 2.40 Å, 2 Al at 2.48 to 2.63 Å and 1 Se at 2.72 Å, while one other Cu atom moves 1.3 Å towards the site. At a charge of −2, one Cu atom nearby moves 1.7 Å towards the site, and then has 2 Al at 2.37 to 2.61 Å, 1 Cu at 2.39 Å and 1 Se at 2.79 Å, while one other Cu atom moves 1.4 Å towards the site."]}, "run_times": {"this_property": ["Our DFT code, r²SCAN single point (8 atoms, 48 k-points): 7 s on 4 vCPUs (Intel Xeon 6975P-C).", "Our DFT code, HSE06 single point with band energies (8 atoms, 75 k-points, bands at 2 k-points): 97 s on 16 vCPUs (AMD EPYC).", "Our DFT code, r²SCAN single point with band energies (8 atoms, 5×5×5 k-mesh, bands at 4 k-points): 20 s on 4 vCPUs (AMD EPYC).", "Our DFT code, r²SCAN DFPT Γ-point phonons, permittivity and Born charges with their ground state (8 atoms, 128 k-points, further k-points of its own for the field's response): 79 s on 16 vCPUs (AMD EPYC).", "pydefect, finite-size charge corrections, 18 runs: 2 to 3 s each on 4 vCPUs, summing to 38 s.", "Its runs, timed or not, include those on the perfect crystal, and the semilocal search for the defect's structures."]}}